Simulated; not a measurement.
{"formula": "Ba2GaSe4", "space_group": "P2_1/c", "property": "relaxed structure and ground state", "method": {"name": "BLYP", "program": "dft", "in_general": "The crystal is relaxed with density functional theory in a plane-wave PAW code, using BLYP, a GGA functional, with spin. DFT starts from a learned potential's guess (PET-MAD or PET-OMat) where that lies near the starting structure, and from the starting structure too where the guess goes far. A few collinear magnetic orders are tried wherever a moment survives, and the relaxation keeps the starting symmetry unless such an order lowers it. All this is at 0 K, for perfectly ordered crystals, without zero-point energy, spin–orbit coupling, a Hubbard U or long-range dispersion forces."}, "values": {"volume_Å3_per_atom": 34.05, "density_g_per_cm3": 4.6, "formation_energy_eV_per_atom": -1.492, "band_gap_eV": 1.1, "least_direct_gap_eV": 1.1, "magnetic_order": "none"}, "structure": {"cell": {"a": 13.631, "b": 6.652, "c": 21.753, "beta": 104.83}, "sites": [["Ba", "4e", 0.0328, 0.2321, 0.1852], ["Ba", "4e", 0.1197, 0.2382, 0.4611], ["Ba", "4e", 0.3569, 0.7442, 0.4515], ["Ba", "4e", 0.3924, 0.2307, 0.2821], ["Ga", "4e", 0.1989, 0.6864, 0.597], ["Ga", "4e", 0.3857, 0.1775, 0.5987], ["Se", "4e", 0.0821, 0.7267, 0.1589], ["Se", "4e", 0.115, 0.7354, 0.4812], ["Se", "4e", 0.1845, 0.0501, 0.3241], ["Se", "4e", 0.186, 0.081, 0.8218], ["Se", "4e", 0.2297, 0.1835, 0.1239], ["Se", "4e", 0.3759, 0.6927, 0.1128], ["Se", "4e", 0.3832, 0.2472, 0.4885], ["Se", "4e", 0.4583, 0.7355, 0.3217]], "relaxed_in": "BLYP", "starting_structure": "a calculated one from the Materials Project", "before_relaxation": {"space_group": "P2_1/c", "cell": {"a": 13.436, "b": 6.541, "c": 21.035, "beta": 104.29}, "sites": [["Ba", "4e", 0.0275, 0.2315, 0.1876], ["Ba", "4e", 0.1184, 0.2372, 0.462], ["Ba", "4e", 0.3542, 0.7432, 0.4515], ["Ba", "4e", 0.3932, 0.235, 0.2838], ["Ga", "4e", 0.1965, 0.6831, 0.5998], ["Ga", "4e", 0.3849, 0.1769, 0.5982], ["Se", "4e", 0.0793, 0.7272, 0.1644], ["Se", "4e", 0.1108, 0.735, 0.4827], ["Se", "4e", 0.1867, 0.0503, 0.3258], ["Se", "4e", 0.1879, 0.0802, 0.8251], ["Se", "4e", 0.2286, 0.1868, 0.1258], ["Se", "4e", 0.3726, 0.693, 0.1157], ["Se", "4e", 0.3837, 0.2453, 0.4857], ["Se", "4e", 0.4579, 0.7362, 0.3218]]}}, "notes_on_the_results": {"notes": ["Relaxed Ba₂GaSe₄: space group P2_1/c, 56 atoms in the primitive cell, 34.05 Å³ per atom, 4.60 g/cm³", "Neighbours: Ba1 has 9 Se at 3.30 to 4.08 Å. Ba2 has 8 Se at 3.27 to 3.73 Å. Ba3 has 8 Se at 3.40 to 3.83 Å [BaSe₈ triangular dodecahedron]. Ba4 has 7 Se at 3.39 to 3.60 Å. Ga1 and Ga2 have 4 Se at 2.40 to 2.54 Å [GaSe₄ tetrahedron, angles 101 to 127°]. Se1 has 1 Ga at 2.40 Å and 4 Ba (3 at 3.27 to 3.50 and 1 at 4.08 Å). Se2 has 1 Ga at 2.51 Å and 5 Ba at 3.34 to 3.73 Å. Se3 and Se4 have 1 Se at 2.45 Å and 5 Ba at 3.39 to 3.83 Å. Se5 has 2 Ga at 2.51 and 2.54 Å (114° apart) and 3 Ba (1 at 3.30, 1 at 3.51 and 1 at 3.60 Å). Se6 has 2 Ga at 2.48 and 2.49 Å (113° apart) and 2 Ba at 3.40 and 3.48 Å. Se7 and Se8 have 1 Ga at 2.43 to 2.44 Å and 4 Ba at 3.40 to 3.53 Å. The shortest Ba–Ga distance is 3.97 Å.", "Formation energy: −1.492 eV per atom, from bcc Ba (space group Im-3m), α-Ga (space group Cmce) and trigonal Se (space group P3_121).", "Magnetism: no moments survive from a start with parallel spins.", "Band gap (BLYP): 1.10 eV, direct, at the zone-boundary point k = (0, 0.5, 0). Here k is in the reciprocal axes of the conventional cell."]}, "run_times": {"this_calculation": ["The learned potential PET-MAD, first guess at the structure, which DFT may not use (56 atoms): 14 s on 4 vCPUs (AMD EPYC).", "BLYP single point, 2 runs (56 atoms): 47 s (24 k-points) and 49 s (8 k-points, spin-polarised) on 16 vCPUs (Intel Xeon).", "BLYP relaxation (56 atoms, 8 k-points, 7 steps): 62 s on 16 vCPUs (Intel Xeon).", "BLYP single point with band energies, 3 runs (56 atoms, 6 k-points): from 54 s (bands at 20 k-points) to 97 s (bands at 37 k-points) on 16 vCPUs, summing to 3.6 min.", "Together these used 1.7 vCPU-hours."]}}